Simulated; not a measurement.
{"formula": "AuCrO4", "space_group": "P2_1/m", "property": "Bader charges", "method": {"name": "r²SCAN+U (U = 1 eV on Cr), with Bader's analysis of the density", "program": "our DFT code", "known_error": "In our tests on over 100 crystals, our DFT code's and VASP's mean charges of an element differed by 0.01 e in the median, and by about 0.3 e at most, in perchlorates, where our DFT code's match a calculation with all the electrons."}, "notes": ["Sites are numbered by element in the order of the structure's list, and are given only where an element's atoms differ by 0.05 e or more.", "A Bader charge is not an oxidation state: in a salt it's usually smaller, and in an alloy it also counts how the atoms share the space.", "Our own script averages the atoms' charges, and gives any maximum of the density on a bond between two like atoms of a non-metal or metalloid to those atoms.", "The values leave out spin–orbit coupling.", "The remaining notes are on the crystal's structure and ground state.", "r²SCAN+U can choose the wrong magnetic order, or give one to a crystal that really has none."], "caution": "The crystal's structure or ground state is in some doubt; see the notes after the results.", "structure": {"cell": {"a": 4.864, "b": 7.319, "c": 5.204, "beta": 109.3}, "sites": [["Au", "2a", 0, 0, 0], ["Cr", "2e", 0.4028, 0.25, 0.6985], ["O", "2e", 0.364, 0.25, 0.3827], ["O", "2e", 0.7768, 0.25, 0.8964], ["O", "4f", 0.2561, 0.0619, 0.7706]], "relaxed_in": "r²SCAN+U (U = 1 eV on Cr)", "starting_structure": "a calculated one from the Alexandria database"}, "values": {"mean_charges_e": {"Au": 1.16, "Cr": 2.15, "O": -0.83}, "charges_of_unlike_sites_e": {"O1": -0.77, "O2": -0.91, "O3": -0.82}, "mean_basin_volumes_Å3": {"Au": 18.4, "Cr": 7.6, "O": 15.1}}, "ground_state": {"method": "r²SCAN+U", "program": "our DFT code", "energy_above_hull_meV_per_atom": 86, "magnetic_order": "antiferromagnetic"}, "notes_on_the_results": {"notes": ["The remaining notes are on the crystal's structure and ground state.", "The crystal's relaxation began in space group Cmcm with 12 atoms in the primitive cell, and didn't keep that symmetry.", "Where a spin is spread over several atoms, as here, the gap in r²SCAN+U was mostly from a tenth to nearly all of HSE06's in our tests."]}, "run_times": {"this_property": ["Our DFT code, r²SCAN+U single point with Bader charges (24 atoms, 300 k-points, spin-polarised): 70 s on 16 vCPUs (AMD EPYC)."]}}